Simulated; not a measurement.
{"formula": "CuMnInTe3", "space_group": "Cm", "property": "refractive index and optical absorption", "method": {"name": "r²SCAN+rVV10 by independent particles, moved to HSE06's gap, without excitons, local fields, phonons or spin–orbit coupling", "program": "dft", "known_error": "We have no test on magnets, and in our tests on 54 other crystals with direct gaps over 1.2 eV, it missed the refractive index measured below the gap by 3% on average."}, "notes": ["In a magnet one shift for all transitions is crude, and those within an ion's own shell, which colour many such crystals, are missing. If p, d or f levels of Te form a band edge, spin–orbit coupling mixes them, which can shrink the spread between polarisations.", "Spin–orbit coupling, which is left out, narrows the band gap by an estimated 0.10 eV, and may move the onsets by as much.", "The onsets share the error of HSE06's gap. In our tests on 44 magnetic insulators of 3d metals, HSE06 missed the measured gap, mostly an edge of absorption, by 0.7 eV on average, and was usually too wide.", "The remaining notes are on the crystal's structure and ground state.", "Without a U, the gap in r²SCAN+rVV10 of a compound with moments on an open d shell can be several times too narrow.", "r²SCAN+rVV10 can choose the wrong magnetic order, or give one to a crystal that really has none."], "values": {"refractive_index_at_long_wavelengths": 2.97, "electronic_permittivity": 8.83, "refractive_index_at_589_nm": 3.57, "refractive_index_at_589_nm_by_polarisation": {"along b": 3.26, "at 9° from c": 3.69, "nearly perpendicular to the bc plane": 3.74}, "birefringence_at_long_wavelengths": 0.099, "birefringence_at_589_nm": 0.482, "abbe_number": null, "onset_of_direct_absorption_at_1_per_μm_eV": 1.64, "onset_above_band_gap_eV": 0.08, "onset_of_direct_absorption_at_10_per_μm_eV": 2.0, "direct_absorption_at_589_nm_per_μm": 12, "efficiency_of_an_ideal_solar_cell_0.5_μm_thick_by_direct_absorption_percent": 28.9}, "structure": {"cell": {"a": 14.604, "b": 4.397, "c": 6.221, "beta": 115.18}, "sites": [["Cu", "2a", 0, 0, 0], ["Mn", "2a", 0.3388, 0, 0.3271], ["In", "2a", 0.6647, 0, 0.6404], ["Te", "2a", 0.161, 0, 0.924], ["Te", "2a", 0.4959, 0, 0.2074], ["Te", "2a", 0.8464, 0, 0.5891]], "relaxed_in": "r²SCAN+rVV10", "starting_structure": "a calculated one from the Materials Project"}, "ground_state": {"method": "r²SCAN+rVV10", "program": "dft", "energy_above_hull_meV_per_atom": 24, "magnetic_order": "antiferromagnetic"}, "notes_on_the_results": {"notes": ["Every transition is moved up by 0.53 eV, which makes the least direct gap 1.56 eV, as in HSE06. That is also its band gap.", "The transition across r²SCAN+rVV10's least direct gap is allowed: its Kane energy 2|p|²/m is 1.31 eV, as a mean over polarisations. Another strong transition lies only 0.12 eV higher, and isn't counted.", "Some polarisation reaches 1 per μm at 1.58 eV, and at 1.71 eV all of them do, a spread of 0.14 eV. The first polarisation lies at 3° from b and the last nearly perpendicular to the bc plane, 86° apart.", "Up to 9 eV, the mean ε₂, smoothed, has peaks of 9.0 at 2.9 eV and 10 at 4.8 eV.", "Light of 589 nm lies above the direct gap, so the index there is the real part of a complex one, which we haven't tested and which can change fast with the wavelength. The mean index doesn't rise from 656 nm to 486, where it is 3.61 and 3.48, so it has no Abbe number.", "Sunlight (AM1.5G) offers 26.9 mA/cm² above the band gap of 1.56 eV, of which a film 500 nm thick on a mirror, with no reflection at its front, absorbs 24.9. With only the radiative loss of a perfect absorber with that gap, a film's efficiency would be 28.9%."]}, "run_times": {"this_property": ["HSE06 single point with band energies (12 atoms, 24 k-points, bands at 8 k-points, spin-polarised): 2.0 min on 16 vCPUs (AMD EPYC).", "r²SCAN+rVV10 single point with independent-particle optics, 2 runs (12 atoms, 120 k-points, spin-polarised): 77 s (1 k-point for the optics, 30 empty bands) and 24 min (74 empty bands) on 16 vCPUs (AMD EPYC).", "Together these used 7.4 vCPU-hours."]}}